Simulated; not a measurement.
{"formula": "BaCaSn2O6", "space_group": "Pmc2_1", "property": "Bader charges", "method": {"name": "r²SCAN, with Bader's analysis of the density", "program": "our DFT code", "known_error": "In our tests on over 100 crystals, our DFT code's and VASP's mean charges of an element differed by 0.01 e in the median, and by about 0.3 e at most, in perchlorates, where our DFT code's match a calculation with all the electrons."}, "notes": ["A Bader charge is not an oxidation state: in a salt it's usually smaller, and in an alloy it also counts how the atoms share the space.", "Our own script averages the atoms' charges, and gives any maximum of the density on a bond between two like atoms of a non-metal or metalloid to those atoms.", "The values leave out spin–orbit coupling.", "The remaining notes are on the crystal's structure and ground state.", "The gap of an oxide of Zn, Cd, In or tetravalent Sn in r²SCAN is often half the real one."], "values": {"mean_charges_e": {"Ba": 1.56, "Ca": 1.63, "Sn": 2.57, "O": -1.39}, "mean_basin_volumes_Å3": {"Ba": 21.1, "Ca": 12.3, "Sn": 9.7, "O": 13.5}}, "structure": {"cell": {"a": 8.132, "b": 5.713, "c": 5.755}, "sites": [["Ba", "2a", 0, 0.2432, 0], ["Ca", "2b", 0.5, 0.2493, 0.0622], ["Sn", "4c", 0.2585, 0.2491, 0.5194], ["O", "2a", 0, 0.2939, 0.5185], ["O", "2b", 0.5, 0.1643, 0.4864], ["O", "4c", 0.2314, 0.0352, 0.2329], ["O", "4c", 0.2998, 0.4661, 0.8014]], "relaxed_in": "r²SCAN", "starting_structure": "a calculated one from the Open Quantum Materials Database"}, "ground_state": {"method": "r²SCAN", "program": "our DFT code", "energy_above_hull_meV_per_atom": 47, "magnetic_order": "none"}, "run_times": {"this_property": ["Our DFT code, r²SCAN single point with Bader charges (20 atoms, 150 k-points): 52 s on 4 vCPUs (AMD EPYC)."]}}